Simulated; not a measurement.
{"formula": "LiVTe3O12", "space_group": "P2", "property": "band gap", "method": {"name": "HSE06, without phonons or spin–orbit coupling, but for the values that name the coupling", "program": "dft", "known_error": "In our tests on 25 oxides of early transition metals to which it gave 2 to 4 eV, HSE06 missed the measured gap, mostly an edge of absorption, by 0.4 eV on average, and was usually too wide."}, "notes": ["The change that spin–orbit coupling makes to the gap is from HSE06 made self-consistent with it."], "values": {"band_gap_eV": 3.19, "gap_type": "direct", "valence_top_at": "Γ", "conduction_bottom_at": "Γ", "least_direct_gap_eV": 3.19, "band_gap_with_spin_orbit_eV": 3.19, "least_direct_gap_with_spin_orbit_eV": 3.19}, "structure": {"cell": {"a": 4.803, "b": 8.316, "c": 5.122, "beta": 93.46}, "sites": [["Li", "1a", 0, 0.0007, 0], ["V", "1d", 0.5, 0.0999, 0.5], ["Te", "1a", 0, 0.5942, 0], ["Te", "1b", 0, 0.7842, 0.5], ["Te", "1c", 0.5, 0.2774, 0], ["O", "2e", 0.2082, 0.77, 0.8346], ["O", "2e", 0.2155, 0.6174, 0.3277], ["O", "2e", 0.2423, 0.9455, 0.3808], ["O", "2e", 0.2464, 0.4417, 0.8622], ["O", "2e", 0.2848, 0.1164, 0.8048], ["O", "2e", 0.3004, 0.2549, 0.307]], "relaxed_in": "r²SCAN", "starting_structure": "a calculated one from the Alexandria database"}, "ground_state": {"method": "r²SCAN", "program": "dft", "energy_above_hull_meV_per_atom": 51, "band_gap_eV": 2.09, "band_gap_with_spin_orbit_eV": 2.09, "magnetic_order": "none"}, "notes_on_the_results": {"notes": ["The remaining notes are on the crystal's structure and ground state.", "Another structure of this formula, one from the Materials Project in space group P1, lies 9 meV per atom below the crystal."]}, "run_times": {"this_property": ["HSE06 single point with band energies (17 atoms, 48 k-points, bands at 4 k-points): 61 s on 16 vCPUs (Intel Xeon).", "HSE06 single point (17 atoms, 18 k-points): 16 s on 16 vCPUs (Intel Xeon).", "HSE06+SOC single point (17 atoms, 18 k-points): 2.5 min on 16 vCPUs (Intel Xeon).", "Together these used 61 vCPU-minutes."]}}